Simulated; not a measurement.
{"formula": "ScPd2Zn", "space_group": "I4/mmm", "property": "optical response and colour of a metal", "method": {"name": "r²SCAN", "program": "dft", "known_error": "In our tests on 21 metals, its reflectance near 633 nm missed the measured one by 4 percentage points in the median, but by 19 to 28 in copper, TiN and AuAl₂, and in an earlier test by 38 in VN."}, "notes": ["The spectrum is that of independent particles, without local fields or spin–orbit coupling. The free electrons' damping isn't calculated, but taken as 0.1 eV. The transitions between bands are smeared by 0.1 eV, and their lifetimes, which would smooth peaks and dips, are left out.", "A reflectance is a flat surface's at normal incidence, and the colour is that of its mirror reflection in daylight. They and ε are means over polarisations. The film is free-standing and has that mean ε, and the sunlight is AM1.5G. The sphere is far smaller than the wavelength, and a value for a range is a mean over photon energy.", "The lowest plasmon is taken as the first energy at which ε₁ rises through zero with an ε₂ under 2, or under 5 if that zero is sharp. The strongest peak of energy loss can lie far higher. Over 8 eV ε₁ often grazes zero, so the plasmon can be many eV wide, and another zero could have counted. Its energy hasn't been tested against measurement."], "values": {"unscreened_plasma_energy_of_free_electrons_eV": 4.93, "least_unscreened_plasma_energy_over_polarisations_eV": 3.59, "polarisation_of_plasmon_and_onset": "along c", "lowest_plasmon_eV": 12.17, "interband_onset_eV": null, "reflectance_percent": {"450 nm": 47, "550 nm": 47, "633 nm": 54, "650 nm": 56}, "permittivity_at_633_nm": {"ε1": -1.7, "ε2": 18}, "interband_ε2": {"0.5 eV": 17, "0.75 eV": 21, "1 eV": 31, "1.25 eV": 32, "1.5 eV": 21, "2 eV": 17, "3 eV": 11, "5 eV": 10}, "plasmonic_quality_−ε1/ε2_at_633_nm": 0.1, "colour_CIELAB": {"L*": 75, "a*": 3, "b*": 2, "C*": 4}, "sunlight_absorbed_by_an_opaque_piece_percent": 42, "daylight_through_a_10_nm_film_percent": 30, "width_of_hyperbolic_range_eV": 0.0, "absorption_of_a_small_sphere_in_water_um2_per_um3": {"400 to 700 nm": 18, "700 to 1350 nm": 4.8}, "mean_interband_ε2_from_800_to_2500_nm": 26}, "structure": {"cell": {"a": 4.116, "c": 7.365}, "sites": [["Sc", "2a", 0, 0, 0], ["Pd", "4d", 0, 0.5, 0.25], ["Zn", "2b", 0, 0, 0.5]], "relaxed_in": "r²SCAN", "starting_structure": "a calculated one from the Open Quantum Materials Database"}, "ground_state": {"method": "r²SCAN", "program": "dft", "energy_above_hull_meV_per_atom": 0, "magnetic_order": "none"}, "notes_on_the_results": {"notes": ["The free electrons' plasma energy is 4.93 eV (3.6 across c and 6.9 along c). The plasmon is given for light polarised along c, where the crystal conducts best. That polarisation's ε₁ first rises through zero at 2.08 eV, but with an ε₂ of 5.9 that is too damped to count as a plasmon. The lowest zero that is sharp, or has little loss, is the plasmon at 12.17 eV.", "Up to 8 eV, the mean ε₂ of the transitions between bands has local peaks of 39 at 1.1 eV and 6.8 at 6.1 eV. For light polarised along c, the ε₂ of the transitions between bands is already over 1 at 0.3 eV, the lowest energy that is looked at, so no onset is given. A clear window, in which it stays under 1 just above the plasmon, is looked for only where the plasmon lies under 5 eV.", "At 633 nm, by axis, ε is −1.1 + 24i across c and −2.9 + 5.8i along c. Depending on the polarisation, it reflects 57% across c and 47% along c, a contrast of 10 points.", "Between 0.5 and 5 eV, a small sphere of it in water absorbs with its most prominent peak at 1.97 eV, where its cross-section for each volume is 18 μm² per μm³ and ε is −2.6 + 5.8i for the polarisation that absorbs most. By 5 eV that cross-section has risen further, to 51. The sphere's plasmon needs ε₁ near −3.5 and a small ε₂.", "From 2.09 eV to 3.20 eV, ε₁ is negative for one polarisation and positive for another, and that is the widest of several such stretches. But to count as hyperbolic it has to be larger in size than ε₂ in both, and no such range is 0.05 eV wide. Within that stretch it comes nearest at 2.20 eV, where ε is −3.5 + 18i across c and 2.8 + 6.9i along c."]}, "run_times": {"this_property": ["r²SCAN single point with independent-particle optics (4 atoms, 972 k-points, 35 empty bands): 5.3 min on 4 vCPUs (AMD EPYC)."]}}